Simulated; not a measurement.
{"material": "amorphous SiO₂/largely crystalline HfO₂ with an oxide layer of 50% Ca and 50% V", "family": "dipole layers between amorphous silica and largely crystalline hafnia", "design": {"dopant": "V", "codopant": "Ca", "share": 50}, "added_cations_1e14_per_cm2": {"Ca": 3.63, "V": 3.63}, "method": "Learned potentials made this structure. NEP89 quenched the two films, and PET-MAD relaxed them, and then, with every mass set to 25 u, melted the middle of the stack at 5000 K, held it at 3200 K for 4.5 ps, cooled it to 1400 K in 9 ps and then to 100 K, and relaxed it. r²SCAN at 500 eV (PAW, Γ point, dipole correction) then relaxed it for up to 12 steps, towards 0.12 eV/Å. Atoms tagged 0 stayed where the potentials put them, and those tagged 2 moved as one body. The undoped stacks' and crystalline oxides' values were calculated beforehand in the DFT code, with the same PAW files. A threshold shift is the vacuum step of a blank, which is the same stack with a layer of HfO₂, less this stack's.", "check_against_measurements": "This method missed its check: for six elements, differences between mean shifts were 0.32 V off, where 0.25 was allowed and predicting no change gives 0.44. That supports a large change's direction, and not its size. The other quantities are unchecked. No measured shift was compared for Ca. No measured shift was compared for V.", "limits": "There is no silicon channel, gate metal or fixed charge, and the layer was put at the interface by hand. The potentials have no explicit long-range electrostatics. PET-MAD's energies favour large dipoles more than r²SCAN's do, so it probably exaggerates differences between layers. The slab's free faces can set its gap. The melt's height is fixed by an assumed volume for each oxide, which the added thickness mostly repeats.", "note": "This is one small glass. Its step scatters from glass to glass by 0.6 to 1.2 V, depending on the layer, so only the mean of many is a prediction. A state's shares are as the DFT code divides it among the atoms, and another division would give other shares.", "zero_of_the_shifts": "The blank only adds HfO₂ to HfO₂, which should shift nothing, yet its vacuum step lies 0.26 ± 0.05 V from that of the stack with no layer, for an unknown cause. So the zero of these shifts is unsure by about that much, and those from the blank were mostly more negative than the measured ones.", "threshold_shift_of_all_cells_V": {"mean": -0.454, "standard_error": 0.074, "cells": 126, "mean_from_the_stack_with_no_layer": -0.197}, "r2SCAN": {"vacuum_step_hafnia_less_silica_eV": 0.438, "slab_gap_eV": 1.237, "highest_filled_state_shares": {"O": 0.94, "Si": 0.0, "Hf": 0.02, "V": 0.0, "Ca": 0.03}, "lowest_empty_state_shares": {"O": 0.26, "Si": 0.0, "Hf": 0.02, "V": 0.72, "Ca": 0.0}, "threshold_shift_V": -1.728, "largest_force_left_eV_per_angstrom": 0.097, "dopants": {"Ca": {"effective_coordination_number": 4.43, "oxygen_bond_angstrom": 2.311, "share_of_its_oxygens_on_Si": 0.06, "share_of_its_oxygens_on_Hf": 0.69}, "V": {"effective_coordination_number": 3.75, "oxygen_bond_angstrom": 1.718, "share_of_its_oxygens_on_Si": 0.0, "share_of_its_oxygens_on_Hf": 0.5}}, "Si_O_Si_bridges": 48, "oxygens_on_one_Si": 0, "O_O_bonds": 0}, "structure_from_the_learned_potentials": {"cell_angstrom": [10.5, 10.5, 29.0], "elements": "O O O Si O Si Si Si Si O O O Si O O Si O O Si O Si O O Si O Si O Si O Si O O O O O Si O O Si O Si O O O O O O Si O O O O O O O Si O Si Si Si Si O Si O O O O O Si O O O O Hf O Hf Hf O O O O O O O O O Hf Hf O O O Hf O Hf O O O O Hf O Hf O O O Hf O Hf Hf O O O O Hf Hf Hf O Hf Hf O Hf O O O Hf Hf Hf O O O Hf O Hf O O O O O O O O Hf O O O V V O Ca V O O O O O O O O Ca Ca O O O Ca O V O", "tags": "1010011110010111110000110000100011111101010100100001000111101011010101002212212212222111212111222221221121112122122111121111221212211121211112221111111111111111111111", "positions_angstrom": [[2.949, 5.288, 9.881], [8.64, 5.703, 7.356], [2.204, 9.8, 9.007], [5.654, 4.928, 6.547], [6.681, 10.021, 8.656], [5.969, 0.942, 8.91], [0.664, 4.232, 11.688], [2.668, 6.286, 11.133], [1.636, 4.819, 9.026], [6.353, 4.644, 7.993], [8.553, 8.902, 7.238], [2.891, 1.12, 11.74], [1.719, 0.686, 8.337], [8.266, 0.918, 11.808], [7.849, 6.188, 11.722], [9.284, 10.264, 11.254], [4.625, 0.691, 9.799], [1.028, 2.724, 12.104], [2.967, 1.622, 5.768], [2.766, 3.223, 5.457], [8.082, 9.222, 8.735], [2.188, 3.916, 7.826], [7.873, 7.826, 9.568], [1.376, 1.394, 11.253], [8.873, 7.211, 5.209], [7.969, 4.474, 8.203], [9.904, 9.843, 5.197], [2.728, 4.519, 6.411], [9.662, 4.525, 12.166], [0.227, 0.651, 5.738], [0.451, 7.987, 6.579], [4.494, 1.259, 5.275], [7.308, 3.466, 11.91], [9.12, 10.115, 9.631], [8.359, 4.519, 9.754], [2.821, 8.338, 9.165], [1.373, 1.6, 9.636], [6.306, 8.187, 11.644], [8.563, 2.838, 5.815], [1.074, 5.597, 17.641], [8.208, 5.837, 5.786], [6.888, 1.912, 9.834], [2.876, 1.287, 7.362], [5.624, 1.386, 12.105], [8.455, 3.114, 7.429], [5.592, 3.574, 5.681], [1.666, 5.467, 12.124], [9.53, 8.482, 6.025], [0.432, 0.506, 7.354], [6.58, 5.996, 5.738], [1.726, 0.815, 5.076], [2.027, 7.632, 10.429], [4.114, 5.325, 6.672], [0.811, 6.047, 8.365], [7.326, 1.817, 5.4], [7.788, 7.707, 11.18], [4.3, 9.538, 11.913], [4.35, 0.59, 11.401], [4.76, 8.156, 11.177], [1.43, 6.865, 7.113], [7.049, 1.93, 11.446], [1.761, 5.754, 5.962], [8.276, 4.661, 11.356], [0.613, 4.171, 10.064], [8.563, 4.352, 5.13], [4.061, 6.819, 11.779], [5.712, 1.647, 7.514], [4.401, 8.297, 9.609], [5.797, 2.002, 5.943], [8.841, 8.777, 11.839], [2.737, 7.598, 7.743], [9.898, 2.016, 5.434], [8.145, 3.069, 22.111], [9.618, 10.068, 23.495], [9.815, 9.922, 14.578], [9.62, 3.068, 23.495], [1.781, 8.318, 22.392], [6.362, 4.398, 16.449], [0.414, 4.816, 23.863], [2.894, 6.568, 22.107], [1.558, 2.962, 18.235], [5.615, 6.57, 21.914], [8.473, 1.319, 23.924], [3.222, 4.818, 23.922], [8.142, 6.571, 22.111], [6.292, 6.287, 18.263], [5.578, 3.08, 19.815], [7.243, 8.241, 18.121], [0.413, 8.318, 23.866], [3.779, 4.931, 16.393], [5.614, 10.068, 21.914], [5.305, 10.114, 19.832], [1.603, 4.753, 20.212], [7.856, 4.936, 18.321], [0.368, 3.067, 21.907], [5.662, 1.318, 23.87], [2.896, 3.068, 22.107], [8.474, 8.32, 23.924], [4.368, 3.067, 23.497], [3.905, 10.262, 18.298], [7.031, 1.319, 22.399], [3.221, 1.319, 23.921], [5.277, 8.294, 17.278], [8.991, 4.672, 16.567], [7.033, 4.819, 22.397], [8.976, 9.584, 18.904], [2.759, 8.615, 18.544], [2.81, 1.385, 18.682], [0.365, 10.067, 21.908], [6.977, 0.322, 14.42], [0.366, 6.568, 21.908], [8.474, 4.821, 23.923], [0.152, 10.176, 19.743], [7.029, 8.319, 22.401], [1.783, 4.816, 22.392], [4.146, 8.426, 20.133], [2.79, 4.696, 18.42], [4.252, 7.049, 16.139], [9.416, 4.486, 19.494], [4.365, 10.068, 23.498], [4.26, 4.666, 19.919], [6.78, 4.799, 20.281], [1.292, 8.427, 20.042], [5.121, 6.573, 19.862], [1.782, 1.318, 22.391], [9.618, 6.568, 23.495], [10.342, 6.62, 15.185], [5.663, 4.817, 23.868], [4.177, 3.022, 17.978], [4.366, 6.567, 23.498], [5.617, 3.067, 21.913], [7.977, 1.08, 18.541], [9.611, 1.52, 19.619], [4.267, 1.463, 20.092], [3.22, 8.318, 23.92], [6.672, 8.275, 20.134], [0.413, 1.319, 23.863], [6.798, 1.251, 20.315], [3.506, 7.947, 14.535], [7.118, 2.941, 18.432], [0.305, 3.166, 19.829], [2.893, 10.068, 22.108], [8.142, 10.069, 22.111], [5.661, 8.318, 23.873], [5.518, 1.373, 14.786], [0.154, 5.217, 16.17], [1.415, 10.357, 18.216], [1.317, 8.356, 14.92], [4.965, 3.616, 16.262], [4.271, 0.379, 14.497], [0.308, 0.202, 11.607], [6.564, 10.23, 18.265], [5.01, 3.093, 14.536], [5.923, 6.904, 15.008], [0.939, 4.131, 15.295], [8.692, 0.897, 16.605], [8.712, 6.828, 18.186], [5.453, 8.844, 14.067], [0.01, 6.513, 19.565], [1.572, 1.335, 20.311], [3.48, 6.605, 18.546], [2.344, 7.986, 16.77], [8.013, 6.418, 15.318], [5.549, 1.668, 16.42], [8.433, 10.223, 15.411], [7.935, 8.722, 16.098]]}, "structure_after_r2SCAN": {"cell_angstrom": [10.5, 10.5, 29.0], "elements": "O O O Si O Si Si Si Si O O O Si O O Si O O Si O Si O O Si O Si O Si O Si O O O O O Si O O Si O Si O O O O O O Si O O O O O O O Si O Si Si Si Si O Si O O O O O Si O O O O Hf O Hf Hf O O O O O O O O O Hf Hf O O O Hf O Hf O O O O Hf O Hf O O O Hf O Hf Hf O O O O Hf Hf Hf O Hf Hf O Hf O O O Hf Hf Hf O O O Hf O Hf O O O O O O O O Hf O O O V V O Ca V O O O O O O O O Ca Ca O O O Ca O V O", "tags": "1010011110010111110000110000100011111101010100100001000111101011010101002212212212222111212111222221221121112122122111121111221212211121211112221111111111111111111111", "positions_angstrom": [[2.957, 5.321, 9.89], [8.64, 5.703, 7.356], [2.186, 9.791, 8.99], [5.654, 4.928, 6.547], [6.681, 10.021, 8.656], [5.967, 0.942, 8.917], [0.654, 4.242, 11.686], [2.656, 6.306, 11.162], [1.652, 4.83, 9.035], [6.353, 4.644, 7.993], [8.553, 8.902, 7.238], [2.865, 1.13, 11.709], [1.719, 0.686, 8.337], [8.216, 0.884, 11.798], [7.802, 6.188, 11.674], [9.263, 10.261, 11.246], [4.613, 0.684, 9.784], [0.988, 2.727, 12.099], [2.967, 1.622, 5.768], [2.766, 3.223, 5.457], [8.082, 9.222, 8.735], [2.188, 3.916, 7.826], [7.884, 7.824, 9.554], [1.349, 1.402, 11.246], [8.873, 7.211, 5.209], [7.969, 4.474, 8.203], [9.904, 9.843, 5.197], [2.728, 4.519, 6.411], [9.661, 4.574, 12.148], [0.227, 0.651, 5.738], [0.451, 7.987, 6.579], [4.494, 1.259, 5.275], [7.327, 3.463, 11.898], [9.122, 10.119, 9.619], [8.367, 4.513, 9.746], [2.808, 8.333, 9.183], [1.353, 1.6, 9.623], [6.307, 8.222, 11.611], [8.563, 2.838, 5.815], [0.874, 6.119, 17.848], [8.208, 5.837, 5.786], [6.889, 1.919, 9.822], [2.876, 1.287, 7.362], [5.587, 1.457, 12.059], [8.455, 3.114, 7.429], [5.592, 3.574, 5.681], [1.669, 5.452, 12.127], [9.53, 8.482, 6.025], [0.432, 0.506, 7.354], [6.58, 5.996, 5.738], [1.726, 0.815, 5.076], [1.988, 7.626, 10.426], [4.114, 5.325, 6.672], [0.811, 6.047, 8.365], [7.326, 1.817, 5.4], [7.773, 7.713, 11.17], [4.323, 9.603, 11.974], [4.34, 0.63, 11.393], [4.743, 8.2, 11.26], [1.43, 6.865, 7.113], [7.031, 1.937, 11.442], [1.761, 5.754, 5.962], [8.27, 4.672, 11.354], [0.631, 4.17, 10.061], [8.563, 4.352, 5.13], [4.013, 6.872, 11.845], [5.712, 1.647, 7.514], [4.364, 8.318, 9.681], [5.797, 2.002, 5.943], [8.848, 8.769, 11.823], [2.737, 7.598, 7.743], [9.898, 2.016, 5.434], [7.918, 3.584, 22.33], [9.392, 10.584, 23.715], [9.66, 10.477, 14.75], [9.394, 3.584, 23.715], [1.554, 8.833, 22.612], [6.131, 4.868, 16.713], [0.188, 5.332, 24.082], [2.668, 7.083, 22.327], [1.362, 3.474, 18.463], [5.389, 7.085, 22.133], [8.247, 1.835, 24.143], [2.995, 5.334, 24.141], [7.916, 7.087, 22.331], [6.081, 6.823, 18.463], [5.362, 3.589, 20.033], [7.032, 8.77, 18.298], [0.187, 8.834, 24.086], [3.556, 5.393, 16.552], [5.388, 10.584, 22.134], [5.09, 10.617, 20.054], [1.377, 5.284, 20.412], [7.637, 5.443, 18.511], [0.141, 3.583, 22.127], [5.436, 1.833, 24.09], [2.67, 3.584, 22.327], [8.247, 8.836, 24.144], [4.142, 3.582, 23.717], [3.697, 10.735, 18.519], [6.805, 1.835, 22.619], [2.994, 1.834, 24.14], [5.203, 8.828, 17.238], [8.795, 5.18, 16.759], [6.806, 5.335, 22.617], [8.766, 10.092, 19.127], [2.533, 9.101, 18.753], [2.597, 1.875, 18.89], [0.138, 10.582, 22.128], [6.854, 0.91, 14.622], [0.139, 7.084, 22.128], [8.248, 5.336, 24.142], [-0.062, 10.686, 19.967], [6.803, 8.835, 22.62], [1.557, 5.332, 22.612], [3.937, 8.907, 20.311], [2.584, 5.215, 18.64], [4.084, 7.51, 16.294], [9.203, 4.982, 19.662], [4.138, 10.583, 23.718], [4.032, 5.173, 20.145], [6.556, 5.329, 20.476], [1.064, 8.92, 20.249], [4.931, 7.06, 20.082], [1.556, 1.834, 22.611], [9.392, 7.084, 23.715], [10.178, 7.116, 15.375], [5.436, 5.333, 24.087], [3.982, 3.549, 18.184], [4.139, 7.082, 23.717], [5.391, 3.583, 22.133], [7.769, 1.59, 18.772], [9.403, 2.029, 19.841], [4.048, 1.975, 20.289], [2.994, 8.834, 24.139], [6.455, 8.786, 20.325], [0.187, 1.835, 24.083], [6.578, 1.766, 20.532], [3.333, 8.385, 14.675], [6.905, 3.441, 18.648], [0.098, 3.674, 20.049], [2.666, 10.584, 22.328], [7.916, 10.585, 22.331], [5.435, 8.834, 24.092], [5.332, 1.866, 14.997], [-0.038, 5.717, 16.373], [1.2, 10.856, 18.438], [1.172, 8.879, 15.116], [4.742, 4.093, 16.469], [4.135, 0.858, 14.534], [0.282, 0.211, 11.601], [6.346, 10.75, 18.489], [4.894, 3.568, 14.714], [5.743, 7.297, 15.111], [0.732, 4.598, 15.522], [8.536, 1.43, 16.842], [8.497, 7.342, 18.298], [5.288, 9.312, 14.328], [-0.23, 7.017, 19.787], [1.363, 1.845, 20.521], [3.355, 7.109, 18.669], [2.21, 8.514, 16.943], [7.846, 6.997, 15.6], [5.219, 2.115, 16.641], [8.292, 10.795, 15.607], [7.771, 9.294, 16.271]]}, "run_times": ["melt and quench of 2 cells with the learned potential PET-MAD, 64 runs (166 atoms): 2,355 to 5,177 s each on 4 vCPUs (AMD EPYC, Intel Xeon).", "r²SCAN relaxation, 128 runs (166 atoms): 123 to 894 s each on 16 vCPUs (AMD EPYC, Intel Xeon).", "HSE06 single point, 4 runs (166 atoms): 862 to 1,132 s each on 16 vCPUs (Intel Xeon)."]}